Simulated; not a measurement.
{"material": "amorphous SiO₂/largely crystalline HfO₂ with an oxide layer of 75% Sr and 25% Ba", "family": "dipole layers between amorphous silica and largely crystalline hafnia", "design": {"dopant": "Ba", "codopant": "Sr", "share": 75}, "added_cations_1e14_per_cm2": {"Ba": 1.81, "Sr": 5.44}, "method": "Learned potentials made this structure. NEP89 quenched the two films, and PET-MAD relaxed them, and then, with every mass set to 25 u, melted the middle of the stack at 5000 K, held it at 3200 K for 4.5 ps, cooled it to 1400 K in 9 ps and then to 100 K, and relaxed it. r²SCAN at 500 eV (PAW, Γ point, dipole correction) then relaxed it for up to 12 steps, towards 0.12 eV/Å. Atoms tagged 0 stayed where the potentials put them, and those tagged 2 moved as one body. The undoped stacks' and crystalline oxides' values were calculated beforehand in the DFT code, with the same PAW files. A threshold shift is the vacuum step of a blank, which is the same stack with a layer of HfO₂, less this stack's.", "check_against_measurements": "This method missed its check: for six elements, differences between mean shifts were 0.32 V off, where 0.25 was allowed and predicting no change gives 0.44. That supports a large change's direction, and not its size. The other quantities are unchecked. No measured shift was compared for Ba. Measured with Sr alone, in other stacks: the most negative of five caps of unknown dose (Kirsch et al., Applied Physics Letters, 2008), whose shifts were 0.25 to 0.6 V in size (Sivasubramani et al., VLSI Symposium 2007).", "limits": "There is no silicon channel, gate metal or fixed charge, and the layer was put at the interface by hand. The potentials have no explicit long-range electrostatics. PET-MAD's energies favour large dipoles more than r²SCAN's do, so it probably exaggerates differences between layers. The slab's free faces can set its gap. The melt's height is fixed by an assumed volume for each oxide, which the added thickness mostly repeats.", "note": "This is one small glass. Its step scatters from glass to glass by 0.6 to 1.2 V, depending on the layer, so only the mean of many is a prediction. A state's shares are as the DFT code divides it among the atoms, and another division would give other shares.", "zero_of_the_shifts": "The blank only adds HfO₂ to HfO₂, which should shift nothing, yet its vacuum step lies 0.26 ± 0.05 V from that of the stack with no layer, for an unknown cause. So the zero of these shifts is unsure by about that much, and those from the blank were mostly more negative than the measured ones.", "threshold_shift_of_all_cells_V": {"mean": -1.08, "standard_error": 0.088, "cells": 127, "mean_from_the_stack_with_no_layer": -0.823}, "r2SCAN": {"vacuum_step_hafnia_less_silica_eV": 0.831, "slab_gap_eV": 3.344, "highest_filled_state_shares": {"O": 0.95, "Si": 0.0, "Hf": 0.05, "Sr": 0.0, "Ba": 0.0}, "lowest_empty_state_shares": {"O": 0.69, "Si": 0.27, "Hf": 0.0, "Sr": 0.03, "Ba": 0.0}, "threshold_shift_V": -2.253, "largest_force_left_eV_per_angstrom": 0.115, "dopants": {"Ba": {"effective_coordination_number": 4.72, "oxygen_bond_angstrom": 2.734, "share_of_its_oxygens_on_Si": 0.64, "share_of_its_oxygens_on_Hf": 0.55}, "Sr": {"effective_coordination_number": 5.4, "oxygen_bond_angstrom": 2.514, "share_of_its_oxygens_on_Si": 0.44, "share_of_its_oxygens_on_Hf": 0.64}}, "Si_O_Si_bridges": 42, "oxygens_on_one_Si": 12, "O_O_bonds": 0}, "structure_from_the_learned_potentials": {"cell_angstrom": [10.5, 10.5, 29.0], "elements": "O O Si O O O O O O Si Si O Si Si Si O O O Si O O O Si O O O Si Si O O Si O O O Si O Si O O Si O O O O O Si O Si O Si Si O O Si Si Si O O O O O Si O O O O Si Si O O O O Hf Hf O Hf O O Hf O Hf O O Hf Hf O Hf O Hf O O O O O O Hf O O O O O Hf O Hf O O Hf Hf O O Hf O O O O O O O O O Hf O O O O Hf O O Hf Hf Hf O O Hf O Hf Hf O O O O O Hf O O Sr Sr O Sr Ba O O Sr Sr Ba Sr O O O O", "tags": "1000010001111101010001000001111010010001110111011001110010010001001010101112121211112221212222111111221111212121222121221211221211112222222211221111111111111111", "positions_angstrom": [[5.174, 4.187, 10.038], [2.27, 1.735, 8.266], [4.449, 5.534, 6.069], [8.019, 7.15, 5.076], [8.524, 3.012, 6.301], [8.399, 5.278, 10.523], [5.318, 6.712, 5.328], [0.569, 9.319, 8.516], [6.514, 10.289, 7.566], [2.746, 0.797, 9.481], [1.964, 7.662, 12.176], [6.059, 8.784, 9.816], [3.756, 3.455, 10.585], [1.053, 0.174, 12.064], [6.81, 8.898, 8.384], [9.976, 0.682, 12.294], [5.598, 1.404, 5.703], [8.349, 8.97, 8.937], [6.651, 0.181, 5.968], [6.735, 7.722, 7.274], [9.37, 0.597, 7.72], [7.768, 1.173, 15.425], [8.494, 4.187, 7.413], [1.124, 5.967, 8.192], [9.398, 8.479, 6.767], [2.342, 7.92, 7.045], [1.857, 1.486, 6.678], [9.356, 4.02, 10.07], [8.743, 6.108, 13.069], [3.526, 7.92, 12.185], [8.565, 1.317, 11.727], [7.057, 4.287, 8.114], [3.398, 7.246, 15.499], [2.818, 5.676, 5.975], [5.484, 4.293, 8.458], [1.536, 6.745, 13.462], [4.62, 2.615, 6.201], [8.17, 0.663, 5.532], [8.886, 5.684, 6.997], [7.049, 9.244, 11.204], [1.064, 9.033, 12.2], [8.082, 7.975, 11.353], [1.88, 10.378, 6.447], [6.042, 9.511, 12.386], [0.358, 4.54, 10.483], [1.471, 5.475, 9.735], [4.791, 5.529, 7.664], [1.932, 6.688, 15.105], [8.14, 3.715, 14.58], [1.972, 9.331, 7.68], [1.638, 6.504, 6.725], [9.016, 2.654, 10.87], [1.572, 0.488, 10.535], [7.849, 6.37, 11.732], [9.27, 1.555, 6.397], [6.573, 7.714, 5.654], [1.741, 6.749, 10.733], [0.367, 1.914, 6.12], [4.869, 4.063, 5.469], [7.55, 1.791, 12.88], [4.868, 2.918, 7.803], [9.285, 6.987, 6.115], [3.149, 9.836, 8.672], [6.273, 6.259, 11.974], [9.59, 3.572, 8.441], [6.321, 9.27, 5.182], [7.268, 2.346, 14.45], [9.541, 9.507, 8.023], [3.81, 1.814, 10.229], [3.066, 2.214, 5.881], [2.773, 4.491, 9.696], [0.346, 6.641, 5.723], [4.839, 4.612, 19.674], [8.508, 4.62, 19.757], [10.17, 0.432, 20.232], [3.216, 0.64, 22.387], [10.349, 2.288, 16.557], [8.466, 9.732, 21.908], [3.267, 1.844, 18.532], [6.714, 7.327, 23.921], [9.994, 1.694, 18.467], [0.492, 3.441, 18.859], [6.705, 5.297, 20.3], [8.378, 5.633, 14.967], [10.215, 5.888, 22.398], [3.212, 4.514, 23.872], [8.469, 3.223, 23.494], [5.574, 8.475, 16.921], [4.967, 8.475, 23.492], [6.854, 0.273, 20.17], [1.467, 7.004, 22.106], [4.964, 1.758, 22.101], [4.966, 7.006, 22.103], [3.213, 9.764, 23.855], [10.32, 8.48, 18.907], [8.422, 9.633, 19.72], [1.39, 0.736, 18.241], [8.743, 0.148, 17.979], [2.675, 2.996, 16.966], [8.571, 7.562, 16.277], [10.214, 7.326, 23.921], [3.216, 5.887, 22.398], [3.092, 0.455, 20.227], [1.584, 4.872, 19.838], [5.691, 2.624, 14.689], [8.357, 2.833, 18.973], [6.715, 5.89, 22.395], [0.923, 3.973, 16.84], [10.219, 2.073, 23.914], [10.211, 5.618, 20.334], [8.466, 8.478, 23.493], [3.03, 3.43, 19.842], [8.471, 4.482, 21.915], [1.47, 1.758, 22.096], [1.461, 9.729, 21.908], [6.524, 6.001, 15.591], [6.718, 9.77, 23.864], [4.354, 0.363, 17.688], [4.971, 9.73, 21.909], [10.22, 4.516, 23.872], [1.474, 9.754, 19.586], [3.216, 2.07, 23.921], [5.069, 3.021, 18.446], [1.247, 5.727, 18.008], [4.961, 4.48, 21.915], [4.965, 3.223, 23.496], [8.497, 5.844, 18.19], [6.716, 4.516, 23.866], [3.778, 9.147, 16.631], [6.794, 6.988, 17.481], [10.161, 6.988, 17.5], [5.258, 5.801, 18.102], [8.464, 7.006, 22.104], [10.218, 0.638, 22.388], [6.716, 2.076, 23.917], [1.466, 8.473, 23.492], [6.716, 0.641, 22.389], [3.218, 7.324, 23.924], [10.215, 9.768, 23.863], [8.467, 1.757, 22.101], [2.722, 8.735, 18.447], [3.29, 5.914, 20.272], [1.468, 3.222, 23.494], [1.466, 4.478, 21.913], [9.991, 5.229, 16.041], [4.591, 6.819, 10.45], [4.961, 9.121, 19.646], [1.904, 1.034, 13.09], [4.545, 4.43, 16.07], [9.705, 10.182, 15.542], [0.854, 7.616, 15.916], [7.838, 0.158, 10.855], [4.469, 0.974, 13.238], [5.279, 7.843, 13.96], [1.155, 3.623, 13.178], [6.624, 1.364, 17.626], [4.012, 9.885, 14.883], [3.459, 3.601, 12.119], [2.017, 5.041, 15.306], [7.236, 8.172, 19.106]]}, "structure_after_r2SCAN": {"cell_angstrom": [10.5, 10.5, 29.0], "elements": "O O Si O O O O O O Si Si O Si Si Si O O O Si O O O Si O O O Si Si O O Si O O O Si O Si O O Si O O O O O Si O Si O Si Si O O Si Si Si O O O O O Si O O O O Si Si O O O O Hf Hf O Hf O O Hf O Hf O O Hf Hf O Hf O Hf O O O O O O Hf O O O O O Hf O Hf O O Hf Hf O O Hf O O O O O O O O O Hf O O O O Hf O O Hf Hf Hf O O Hf O Hf Hf O O O O O Hf O O Sr Sr O Sr Ba O O Sr Sr Ba Sr O O O O", "tags": "1000010001111101010001000001111010010001110111011001110010010001001010101112121211112221212222111111221111212121222121221211221211112222222211221111111111111111", "positions_angstrom": [[5.184, 4.173, 10.032], [2.27, 1.735, 8.266], [4.449, 5.534, 6.069], [8.019, 7.15, 5.076], [8.524, 3.012, 6.301], [8.427, 5.163, 10.443], [5.318, 6.712, 5.328], [0.569, 9.319, 8.516], [6.514, 10.289, 7.566], [2.771, 0.789, 9.473], [2.106, 7.548, 12.138], [6.1, 8.743, 9.822], [3.754, 3.426, 10.547], [1.144, 0.026, 12.042], [6.81, 8.898, 8.384], [10.072, 0.543, 12.239], [5.598, 1.404, 5.703], [8.354, 8.932, 8.899], [6.651, 0.181, 5.968], [6.735, 7.722, 7.274], [9.37, 0.597, 7.72], [8.032, 0.811, 15.174], [8.494, 4.187, 7.413], [1.124, 5.967, 8.192], [9.398, 8.479, 6.767], [2.342, 7.92, 7.045], [1.857, 1.486, 6.678], [9.429, 3.941, 10.063], [8.906, 5.94, 12.928], [3.648, 7.907, 12.12], [8.681, 1.177, 11.633], [7.057, 4.287, 8.114], [3.69, 6.78, 15.33], [2.818, 5.676, 5.975], [5.484, 4.293, 8.458], [1.734, 6.52, 13.34], [4.62, 2.615, 6.201], [8.17, 0.663, 5.532], [8.886, 5.684, 6.997], [7.182, 9.128, 11.174], [1.139, 8.883, 12.156], [8.206, 7.843, 11.248], [1.88, 10.378, 6.447], [6.254, 9.356, 12.42], [0.411, 4.51, 10.465], [1.531, 5.421, 9.705], [4.791, 5.529, 7.664], [2.2, 6.295, 14.95], [8.414, 3.378, 14.357], [1.972, 9.331, 7.68], [1.638, 6.504, 6.725], [9.17, 2.536, 10.821], [1.611, 0.434, 10.518], [7.953, 6.249, 11.659], [9.27, 1.555, 6.397], [6.573, 7.714, 5.654], [1.89, 6.689, 10.663], [0.367, 1.914, 6.12], [4.869, 4.063, 5.469], [7.591, 1.612, 12.702], [4.868, 2.918, 7.803], [9.285, 6.987, 6.115], [3.149, 9.836, 8.672], [6.381, 6.162, 11.912], [9.59, 3.572, 8.441], [6.321, 9.27, 5.182], [7.48, 2.043, 14.314], [9.541, 9.507, 8.023], [3.854, 1.788, 10.187], [3.066, 2.214, 5.881], [2.791, 4.398, 9.56], [0.346, 6.641, 5.723], [5.159, 4.124, 19.446], [8.826, 4.119, 19.511], [10.496, -0.046, 19.974], [3.548, 0.124, 22.134], [10.65, 1.82, 16.303], [8.798, 9.215, 21.655], [3.564, 1.374, 18.28], [7.047, 6.81, 23.669], [10.314, 1.203, 18.204], [0.821, 2.939, 18.61], [7.034, 4.797, 20.042], [8.646, 5.305, 14.808], [10.548, 5.371, 22.145], [3.544, 3.997, 23.619], [8.801, 2.706, 23.242], [5.856, 8.017, 16.625], [5.299, 7.958, 23.239], [7.18, -0.217, 19.906], [1.799, 6.487, 21.853], [5.296, 1.242, 21.848], [5.298, 6.489, 21.851], [3.546, 9.248, 23.602], [10.613, 7.996, 18.719], [8.754, 9.154, 19.482], [1.713, 0.236, 17.982], [9.066, -0.344, 17.718], [2.97, 2.533, 16.698], [8.876, 7.1, 16.07], [10.546, 6.809, 23.668], [3.548, 5.37, 22.145], [3.41, -0.031, 19.973], [1.906, 4.372, 19.604], [5.92, 2.305, 14.639], [8.686, 2.341, 18.716], [7.047, 5.374, 22.142], [1.219, 3.5, 16.612], [10.552, 1.557, 23.662], [10.527, 5.126, 20.066], [8.798, 7.961, 23.24], [3.344, 2.927, 19.603], [8.803, 3.966, 21.662], [1.802, 1.241, 21.843], [1.793, 9.213, 21.655], [6.785, 5.584, 15.396], [7.05, 9.253, 23.611], [4.678, -0.125, 17.501], [5.303, 9.214, 21.656], [10.553, 3.999, 23.62], [1.786, 9.29, 19.384], [3.548, 1.554, 23.669], [5.368, 2.566, 18.185], [1.545, 5.24, 17.773], [5.294, 3.963, 21.663], [5.297, 2.706, 23.244], [8.78, 5.335, 17.92], [7.048, 4.0, 23.613], [4.017, 8.686, 16.507], [7.066, 6.537, 17.279], [10.464, 6.504, 17.343], [5.545, 5.374, 17.911], [8.796, 6.49, 21.851], [10.55, 0.122, 22.136], [7.048, 1.56, 23.665], [1.798, 7.957, 23.24], [7.048, 0.124, 22.137], [3.55, 6.807, 23.671], [10.547, 9.251, 23.61], [8.799, 1.241, 21.849], [3.018, 8.218, 18.278], [3.607, 5.412, 20.018], [1.801, 2.706, 23.241], [1.798, 3.962, 21.66], [10.311, 4.78, 15.759], [4.667, 6.762, 10.437], [5.285, 8.626, 19.439], [2.011, 0.84, 13.081], [4.765, 4.103, 15.875], [9.958, 9.72, 15.298], [1.16, 7.215, 15.808], [7.976, 0.017, 10.752], [4.57, 0.672, 13.328], [5.526, 7.554, 13.917], [1.066, 3.378, 13.122], [6.936, 0.907, 17.438], [4.03, 9.478, 14.77], [3.392, 3.623, 12.048], [2.276, 4.648, 15.062], [7.552, 7.703, 18.87]]}, "run_times": ["melt and quench of 2 cells with the learned potential PET-MAD, 64 runs (160 atoms): 2,636 to 7,212 s each on 4 vCPUs (AMD EPYC, Intel Xeon).", "r²SCAN relaxation, 127 runs (160 atoms): 93 to 1,221 s each on 16 vCPUs (AMD EPYC, Intel Xeon).", "HSE06 single point, 4 runs (160 atoms): 686 to 1,504 s each on 16 vCPUs (AMD EPYC, Intel Xeon)."]}